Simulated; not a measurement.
{"formula": "TlAg2RhCl8", "space_group": "P2/m", "property": "effective masses", "method": {"name": "r²SCAN+rVV10 without spin–orbit coupling or phonons, as the bare bands' conductivity masses, averaged over each edge's carriers at 300 K", "program": "The DFT code and BoltzTraP2 26.3.1", "known_error": "We have no test on the edges of a gap that may lie between d levels, whose masses depend strongly on the functional."}, "notes": ["A carrier's mass is the harmonic mean over directions.", "The distance to the next band is the least at one k-point, among the states within 0.1 eV of the edge.", "The remaining notes are on the crystal's structure and ground state.", "r²SCAN+rVV10 puts Cu's and Ag's filled d levels too high, so such a compound's gap is typically 1 to 2 eV too narrow, and can close."], "caution": "Some of these results are doubtful; see the notes after them.", "values": {"electron_mass_mₑ": 0.84, "electron_masses_by_direction_mₑ": {"at 5° from [101]": 0.46, "at 8° from [10−1]": 1.4, "along b": 1.5}, "electron_density_of_states_mass_mₑ": 0.9, "effective_density_of_conduction_states_at_300_K_per_cm3": 2.1e+19, "conduction_bottom_at": "Γ", "distance_to_the_next_conduction_band_eV": 0.69, "hole_mass_mₑ": 1.4, "hole_masses_by_direction_mₑ": {"along [101]": 0.94, "along b": 0.95, "at 3° from [10−1]": 21}, "hole_density_of_states_mass_mₑ": 2.4, "effective_density_of_valence_states_at_300_K_per_cm3": 9e+19, "valence_top_at": "Γ", "distance_to_the_next_valence_band_eV": 0.52}, "structure": {"cell": {"a": 5.925, "b": 7.628, "c": 6.215, "beta": 92.55}, "sites": [["Tl", "1a", 0, 0, 0], ["Ag", "2l", 0.5, 0.2652, 0.5], ["Rh", "1b", 0, 0.5, 0], ["Cl", "2m", 0.2601, 0, 0.3392], ["Cl", "2n", 0.232, 0.5, 0.319], ["Cl", "4o", 0.2248, 0.2798, 0.855]], "relaxed_in": "r²SCAN+rVV10", "starting_structure": "a calculated one from the Alexandria database"}, "ground_state": {"method": "r²SCAN+rVV10", "program": "dft", "energy_above_hull_meV_per_atom": 30, "magnetic_order": "none"}, "notes_on_the_results": {"notes": ["The gap of these bands, 0.51 eV, is well under HSE06's with spin–orbit coupling, 1.31, but HSE06 can overstate the gaps of such compounds, so either may be the nearer.", "The remaining notes are on the crystal's structure and ground state.", "The crystal's strongest bonds, judged by their lengths, formed layers before its relaxation, and now form a three-dimensional network."]}, "run_times": {"this_property": ["r²SCAN+rVV10 single point with band energies, 5 runs (12 atoms, 90 k-points): from 6 s (bands at 260 k-points) to 17 s (bands at 279 k-points) on 16 vCPUs, summing to 51 s.", "BoltzTraP2, band interpolation and Boltzmann transport (12 atoms, 2 bands, 576 irreducible k-points): 4 s on 4 vCPUs (Intel Xeon).", "Together these used 14 vCPU-minutes."]}}